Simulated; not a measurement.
{"formula": "InBi2", "space_group": "I4/mmm", "property": "relaxed structure and formation energy", "method": {"name": "r²SCAN+rVV10", "program": "our DFT code", "known_error": "On layered crystals in our tests, it missed measured formation enthalpies by 0.08 eV per atom and volumes by 1.9% on average. Its competing phases and elements may have used any of our builds. Put on one zero, their energies agreed within 0.13 meV per atom in nine of ten, but about one magnetic run in fifty ended in another state."}, "notes": ["The values with spin–orbit coupling rest on a further run, with no atom moved. All the others leave it out. In our tests on six compounds, our DFT code and VASP differed by 0.01 eV per atom on average in the coupling's effect on the formation energy.", "The hull is built from a list of measured and predicted phases of these elements, in the same method. Most of those were relaxed by a learned potential and then loosely by DFT, which in a few left the potential's cell as it was.", "Without spin–orbit coupling, which lowers free atoms of Tl, Pb, Bi and Po, the cohesive energy is too high.", "The states at the Fermi level are averaged over about 0.1 eV.", "The formation energy is relative to fcc In and rhombohedral Bi."], "caution": "Some of these results are doubtful; see the notes after them.", "structure": {"cell": {"a": 3.996, "c": 11.394}, "sites": [["In", "2a", 0, 0, 0], ["Bi", "4e", 0, 0, 0.3637]], "relaxed_in": "r²SCAN+rVV10", "before_relaxation": {"source": "a calculated one from the Alexandria database", "space_group": "I4/mmm", "cell": {"a": 3.896, "c": 12.246}, "sites": [["In", "2a", 0, 0, 0], ["Bi", "4e", 0, 0, 0.3255]]}}, "values": {"formation_energy_eV_per_atom": 0.11, "energy_above_hull_meV_per_atom": 136, "cohesive_energy_eV_per_atom": 2.47, "band_gap_eV": 0.0, "states_at_fermi_level_per_eV_per_atom": 0.42, "unenhanced_sommerfeld_coefficient_mJ_per_K2_per_mol_of_atoms": 1.0, "density_g_per_cm3": 9.72, "volume_Å3_per_atom": 30.33, "magnetic_order": "none", "formation_energy_with_spin_orbit_eV_per_atom": 0.098, "band_gap_with_spin_orbit_eV": 0.0, "states_at_fermi_level_with_spin_orbit_per_eV_per_atom": 0.46, "dimensions_of_bonding": 2, "is_polar": false, "nearest_neighbours_Å": {"Bi–Bi": 3.11, "In–Bi": 3.22}, "neighbours": {"In": "8 Bi at 3.22 Å [distorted cube]", "Bi": "1 Bi at 3.11 Å and 4 In at 3.22 Å"}, "shortest_distances_of_other_pairs_Å": {"In–In": 4.0}, "lowest_mixture_of_other_formulas": [{"formula": "InBi", "space_group": "F-43m", "share_of_atoms": 0.667, "formation_energy_eV_per_atom": -0.04, "structure_is_from": "the Materials Project"}, {"formula": "Bi", "share_of_atoms": 0.333}], "energy_above_that_mixture_meV_per_atom": 136}, "notes_on_the_results": {"notes": ["DFT reaches this structure both by itself and after a learned potential has taken the relaxation's first steps. No distortion of lower symmetry was looked for, except any that an order of spins or orbitals brings, so the crystal may be unstable against one.", "The crystal's relaxation moved far from the starting structure.", "The strongest bonds, judged by their lengths, form layers, and the shortest contact between those is Bi–Bi at 3.83 Å.", "Another structure of this formula, one built by analogy with a form of TlBi₂, in space group P6/mmm, lies 35 meV per atom below the crystal. That structure has a formation energy of 0.075 eV per atom and 30.5 Å³ per atom, and is listed with 3 atoms in its primitive cell. On its own mesh of k-points, that structure's gap is zero in r²SCAN+rVV10.", "The InBi in the mixture lies 13 meV per atom below a measured form, which is in space group P4/nmm (COD 9008957).", "No moments survive from a start with parallel spins."]}, "run_times": {"relaxation_and_ground_state": ["The learned potential PET-MAD, first guess at the structure, which DFT may not use (3 atoms): 12 s on 4 vCPUs (AMD EPYC).", "Our DFT code, r²SCAN+rVV10 single point, 4 runs (3 atoms): from 6 s (400 k-points, light settings) to 10 s (128 k-points, spin-polarised) on 4 vCPUs (Intel Xeon), summing to 33 s.", "Our DFT code, r²SCAN+rVV10 relaxation, 7 runs (3 atoms): from 13 s (200 k-points, 7 steps) to 26 s (512 k-points, 14 steps) on 4 vCPUs (Intel Xeon), summing to 2.1 min.", "Our DFT code, r²SCAN+rVV10 relaxation (3 atoms, 2,304 k-points, 5 steps): 12 s on 16 vCPUs (Intel Xeon).", "Our DFT code, r²SCAN+rVV10 single point with band energies (3 atoms, 512 k-points, bands at 210 k-points): 12 s on 4 vCPUs (Intel Xeon).", "Our DFT code, r²SCAN+rVV10 single point with density of states (3 atoms, 1,728 k-points): 16 s on 4 vCPUs (Intel Xeon).", "Our DFT code, r²SCAN+rVV10+SOC single point with density of states (3 atoms, 1,728 k-points): 18 s on 16 vCPUs (Intel Xeon).", "Together these used 21 vCPU-minutes."]}}